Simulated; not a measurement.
{"formula": "LuCoGe2", "space_group": "Cmcm", "property": "electron–phonon coupling and superconductivity", "method": {"name": "An attempt at harmonic phonons and their coupling to the electrons by linear response in r²SCAN, without spin–orbit coupling", "program": "dft", "known_error": "In our tests, several metals that have been made had an imaginary phonon in PBEsol, and of the 48 that didn't, three had one in r²SCAN."}, "notes": ["The remaining notes are on the crystal's structure and ground state.", "A real form can lie above another if it is made at high pressure or temperature. DFT can also misrank two forms, as r²SCAN puts rutile above anatase, and hcp Co above bcc.", "r²SCAN puts the magnetic metals Cr, Fe and Co too low in energy beside many of their compounds, so one that has been made can seem unstable, most of all where that element is among its competing phases."], "caution": "The crystal's structure or ground state is in some doubt; see the notes after the results.", "values": {"electron_phonon_coupling_lambda": null, "superconducting_temperature_K": null}, "structure": {"cell": {"a": 4.035, "b": 16.531, "c": 4.052}, "sites": [["Lu", "4c", 0, 0.1114, 0.25], ["Co", "4c", 0, 0.3213, 0.25], ["Ge", "4c", 0, 0.4557, 0.25], ["Ge", "4c", 0, 0.7493, 0.25]], "relaxed_in": "r²SCAN", "starting_structure": "a calculated one from the Materials Project"}, "ground_state": {"method": "r²SCAN", "program": "dft", "energy_above_hull_meV_per_atom": 51, "magnetic_order": "none"}, "notes_on_the_results": {"notes": ["No value is given. In r²SCAN it has an imaginary harmonic phonon, of 3.2i meV at q = (0, 1, 0) in the reciprocal axes of the cell that is given. The crystal may distort, or be held by its atoms' own motion, or the functional may be wrong. A mode this small can also come from too few k-points. In that phonon, Ge has 66% of the atoms' mean square displacement, Lu 23% and Co 10%. That displacement is 100% along a. Of the mean square motion between Ge and its nearest neighbours (Co), nearly all is across the bonds. There were 2 runs, in which the phonons' mesh, the k-points and the Fermi surface's mesh stood for supercells of the following widths. At 12, 36 and 97 Å, some phonons came out imaginary between the calculated wavevectors. At 17, 34 and 103 Å, a calculated phonon was imaginary, at 3.2i meV.", "The remaining notes are on the crystal's structure and ground state.", "Another structure of this formula, one built by analogy with a form of LuNiGe₂, in space group Immm, lies 41 meV per atom below the crystal."]}, "run_times": {"this_property": ["r²SCAN single point, 2 runs (8 atoms): 14 s (72 k-points) and 42 s (630 k-points) on 4 vCPUs (Intel Xeon).", "r²SCAN relaxation (8 atoms, 270 k-points, 5 steps): 13 s on 16 vCPUs (Intel Xeon).", "r²SCAN DFPT electron–phonon coupling with its ground state, Boltzmann resistivity and Eliashberg equations, completed despite an imaginary phonon (8 atoms, 405 k-points, 15-point q-mesh, 7,680-point fine k- and q-mesh): 29 min on 60 vCPUs (Intel Xeon).", "r²SCAN DFPT electron–phonon coupling with its ground state, Boltzmann resistivity and Eliashberg equations, stopped early after an imaginary phonon (8 atoms, 288 k-points, 36-point q-mesh): 6.2 min on 60 vCPUs (Intel Xeon).", "Together these used 35 vCPU-hours."]}}